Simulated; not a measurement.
{"formula": "CdZnS2", "space_group": "Cm", "property": "Bader charges", "method": {"name": "r²SCAN, with Bader's analysis of the density", "program": "our DFT code", "known_error": "In our tests on over 100 crystals, our DFT code's and VASP's mean charges of an element differed by 0.01 e in the median, and by about 0.3 e at most, in perchlorates, where our DFT code's match a calculation with all the electrons."}, "notes": ["A Bader charge is not an oxidation state: in a salt it's usually smaller, and in an alloy it also counts how the atoms share the space.", "Our own script averages the atoms' charges, and gives any maximum of the density on a bond between two like atoms of a non-metal or metalloid to those atoms.", "The remaining notes are on the crystal's structure and ground state.", "The gap in r²SCAN is typically 20 to 30% too narrow, by our tests."], "values": {"mean_charges_e": {"Cd": 0.93, "Zn": 0.97, "S": -0.95}, "mean_basin_volumes_Å3": {"Cd": 20.1, "Zn": 13.5, "S": 27.8}}, "structure": {"cell": {"a": 13.169, "b": 3.954, "c": 6.942, "beta": 99.64}, "sites": [["Cd", "2a", 0, 0, 0], ["Cd", "2a", 0.2431, 0, 0.7322], ["Zn", "2a", 0.4918, 0, 0.4828], ["Zn", "2a", 0.7483, 0, 0.245], ["S", "2a", 0.1955, 0, 0.0718], ["S", "2a", 0.4381, 0, 0.7856], ["S", "2a", 0.6717, 0, 0.5258], ["S", "2a", 0.9286, 0, 0.3181]], "relaxed_in": "r²SCAN", "starting_structure": "a calculated one from the Alexandria database"}, "ground_state": {"method": "r²SCAN", "program": "our DFT code", "energy_above_hull_meV_per_atom": 14, "magnetic_order": "none"}, "notes_on_the_results": {"notes": ["The remaining notes are on the crystal's structure and ground state.", "Another structure of this formula, one built by analogy in space group I-42d, lies 6 meV per atom below the crystal."]}, "run_times": {"this_property": ["Our DFT code, r²SCAN single point with Bader charges (8 atoms, 225 k-points): 25 s on 4 vCPUs (AMD EPYC)."]}}